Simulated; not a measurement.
{"formula": "Ca2SiF8", "space_group": "C2/m", "property": "phonon spectrum", "method": {"name": "harmonic phonons by finite displacements in r²SCAN", "program": "The DFT code for the forces and phonopy 4.13 for the interpolation, with our own scripts for the force constants and sums", "known_error": "In our tests of r²SCAN on insulators without moments, the highest optical frequency at Γ, without any longitudinal shift, was typically 1.3% from the measured one (91 crystals) and the entropy at 298 K 1.2% (62), with nine in ten within about 6 and 4%, but one soft polar mode was 30% too low."}, "notes": ["The force constants are from frozen waves at 9 distinct wavevectors, on a superlattice that is at least 11 Å across.", "The LO–TO splitting is from Born charges and ε∞ found by perturbation theory with r²SCAN.", "The optical frequencies at Γ are without the shift of the longitudinal modes.", "The sums over the modes are given whether or not the crystal survives to each temperature, and leave out anharmonicity and thermal expansion.", "An instability between the calculated wavevectors could be missed, as could a weak one to a uniform strain.", "The Debye temperature is that of a Debye spectrum with the same mean frequency, and can lie far from the usual one, which rests on the sound waves.", "The dispersion's lines are in the reciprocal axes of the conventional cell, and run from Γ up to the wave that doubles the primitive cell. A point with * is interpolated, which is least sure for the lowest branches, and can make a real mode imaginary. At ζ = 0 the longitudinal modes have their shift for that direction.", "Wavevectors q are in the reciprocal axes of the conventional cell.", "The remaining notes are on the crystal's structure and ground state.", "The gap of a halide in r²SCAN is typically 25 to 35% too narrow, by our tests."], "caution": "Some of these results are doubtful; see the notes after them.", "structure": {"cell": {"a": 9.183, "b": 7.021, "c": 4.434, "beta": 109.47}, "sites": [["Ca", "4i", 0.3373, 0, 0.6474], ["Si", "2a", 0, 0, 0], ["F", "4i", 0.1127, 0, 0.7777], ["F", "4i", 0.4059, 0, 0.1948], ["F", "8j", 0.1168, 0.1705, 0.2411]], "relaxed_in": "r²SCAN", "starting_structure": "a calculated one from the Alexandria database"}, "values": {"has_imaginary_modes": null, "highest_frequency_cm-1": 906, "optical_frequencies_at_gamma_cm-1": [100, 139, 139, 161, 162, 180, 184, 203, 208, 235, 268, 281, 289, 294, 313, 334, 352, 359, 381, 393, 433, 462, 462, 473, 505, 511, 636, 645, 689, 828], "highest_longitudinal_frequency_at_gamma_cm-1": 906, "frequencies_at_zone_boundary_cm-1": {"q = (0, 0, 1/2)": [17, 97, 126, 127, 141, 154, 169, 177, 193, 206, 211, 212, 265, 268, 268, 285, 312, 318, 331, 355, 393, 397, 406, 424, 438, 468, 480, 503, 507, 655, 692, 704, 861], "q = (1, 0, 1/2)": [43, 46, 139, 149, 154, 158, 159, 178, 185, 190, 201, 237, 259, 263, 268, 286, 309, 315, 321, 373, 393, 395, 399, 407, 464, 465, 496, 510, 544, 634, 654, 692, 855], "q = (1/2, 1/2, 1/2)": [43, 128, 131, 141, 152, 153, 167, 175, 189, 190, 206, 226, 251, 260, 264, 286, 298, 328, 335, 373, 377, 393, 403, 405, 465, 468, 483, 515, 523, 648, 679, 694, 857], "q = (1, 0, 0)": [63, 83, 101, 109, 114, 121, 147, 163, 176, 193, 197, 212, 229, 280, 286, 287, 302, 318, 338, 364, 364, 376, 395, 436, 438, 472, 475, 506, 523, 677, 690, 695, 854], "q = (1/2, 1/2, 0)": [77, 96, 111, 115, 133, 142, 144, 153, 174, 178, 192, 195, 255, 260, 283, 288, 301, 303, 345, 369, 374, 389, 392, 430, 467, 475, 482, 506, 519, 644, 690, 710, 852]}, "dispersion_cm-1": {"(ζ, 0, 0)": {"ζ = 0": [0, 0, 0, 100, 139, 142, 161, 162, 180, 184, 203, 235, 239, 268, 281, 289, 294, 313, 334, 359, 381, 393, 433, 444, 462, 462, 473, 508, 511, 636, 689, 693, 875], "ζ = 1/2*": [51, 75, 109, 109, 129, 130, 151, 158, 170, 176, 192, 212, 233, 280, 281, 288, 298, 305, 344, 367, 378, 393, 416, 431, 447, 468, 475, 505, 518, 657, 689, 694, 865], "ζ = 1": [63, 83, 101, 109, 114, 121, 147, 163, 176, 193, 197, 212, 229, 280, 286, 287, 302, 318, 338, 364, 364, 376, 395, 436, 438, 472, 475, 506, 523, 677, 690, 695, 854]}, "(0, ζ, 0)": {"ζ = 0": [0, 0, 0, 100, 139, 139, 161, 162, 180, 184, 208, 235, 268, 270, 285, 294, 313, 325, 334, 352, 359, 381, 393, 433, 462, 464, 473, 505, 511, 645, 689, 745, 828], "ζ = 1/2*": [30, 72, 110, 125, 135, 135, 140, 164, 184, 186, 192, 205, 247, 273, 285, 291, 311, 318, 339, 357, 363, 378, 392, 433, 458, 467, 474, 512, 514, 663, 690, 722, 839], "ζ = 1": [63, 83, 101, 109, 114, 121, 147, 163, 176, 193, 197, 212, 229, 280, 286, 287, 302, 318, 338, 364, 364, 376, 395, 436, 438, 472, 475, 506, 523, 677, 690, 695, 854]}, "(0, 0, ζ)": {"ζ = 0": [0, 0, 0, 100, 139, 159, 161, 162, 180, 184, 203, 213, 235, 268, 281, 289, 307, 334, 348, 359, 381, 393, 402, 433, 462, 462, 482, 509, 511, 636, 689, 718, 855], "ζ = 1/4": [51, 78, 80, 131, 138, 158, 159, 167, 183, 202, 203, 230, 239, 252, 276, 284, 310, 319, 341, 357, 391, 401, 410, 425, 448, 467, 479, 500, 518, 646, 689, 712, 858], "ζ = 1/2": [17, 97, 126, 127, 141, 154, 169, 177, 193, 206, 211, 212, 265, 268, 268, 285, 312, 318, 331, 355, 393, 397, 406, 424, 438, 468, 480, 503, 507, 655, 692, 704, 861]}}, "density_of_states": {"bin_width_cm-1": 50, "percent_of_modes": [1, 5, 11, 14, 8, 11, 8, 10, 5, 9, 6, 0, 1, 7, 1, 0, 1, 2, 0]}, "mean_frequency_cm-1": 337, "mean_frequency_by_element_cm-1": {"Ca": 228, "Si": 564, "F": 335}, "debye_temperature_of_the_mean_frequency_K": 646, "widest_gap_cm-1": 90, "branch_groups": [{"branches": 29, "range_cm-1": [0, 544], "kinetic_energy_percent": {"F": 75, "Ca": 21}}, {"branches": 3, "range_cm-1": [634, 751], "kinetic_energy_percent": {"F": 58, "Si": 41}}, {"branches": 1, "range_cm-1": [828, 906], "kinetic_energy_percent": {"Si": 58, "F": 41}}], "zero_point_energy_meV_per_atom": 62.6, "vibrational_free_energy_meV_per_atom": {"50 K": 62, "100 K": 61, "200 K": 51, "298 K": 34, "600 K": -56, "1000 K": -231}, "vibrational_entropy_J_per_K_mol_atoms": {"50 K": 1.3, "100 K": 5.0, "200 K": 13.3, "298 K": 20.5, "600 K": 35.7, "1000 K": 47.9}, "isochoric_heat_capacity_J_per_K_mol_atoms": {"50 K": 2.9, "100 K": 8.3, "200 K": 15.9, "298 K": 19.6, "600 K": 23.3, "1000 K": 24.3}, "isochoric_specific_heat_at_298_K_J_per_g_K": 0.83, "mean_on_site_force_constant_N_per_m": {"Ca": 143, "Si": 625, "F": 162}, "rms_displacement_along_one_axis_at_298_K_Å": null, "rms_displacement_along_one_axis_at_0_K_Å": null, "rms_displacement_by_axis_at_298_K_Å": null}, "ground_state": {"method": "r²SCAN", "program": "dft", "energy_above_hull_meV_per_atom": 16, "magnetic_order": "none"}, "notes_on_the_results": {"notes": ["The mode of 17 cm⁻¹ at q = (0, 0, 1/2) is within the calculation's noise of zero, and so might be imaginary.", "The zone's boundary is listed only where a wave doubles the cell. The softest mode there has 100% of its kinetic energy on F. F moves furthest.", "A mode at Γ or on the zone's boundary is too soft, beside the calculation's noise, to be sure of its frequency or that it's real, so the displacements are unsettled and may be far off, and the sums at 50 to 200 K are less sure than the rest."]}, "run_times": {"this_property": ["r²SCAN single point, 23 runs (11 atoms, 128 k-points): 14 to 28 s each on 4 vCPUs (Intel Xeon), summing to 9.0 min.", "r²SCAN single point, 106 runs: from 6 s (22 atoms, 64 k-points) to 58 s (44 atoms, 32 k-points) on 16 vCPUs, summing to 32 min.", "r²SCAN DFPT permittivity and Born charges with their ground state (11 atoms, 75 k-points, further k-points of its own for the field's response): 10 s on 16 vCPUs (Intel Xeon).", "phonopy, phonon spectrum and thermal properties from given force constants (11 atoms): 8 s on 4 vCPUs (Intel Xeon).", "phonopy, phonon density of states from given force constants (11 atoms): 4 s on 4 vCPUs (Intel Xeon).", "phonopy, phonon dispersion from given force constants (11 atoms): 2 s on 4 vCPUs (Intel Xeon).", "Together these used 9.1 vCPU-hours."]}}